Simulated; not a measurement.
{"formula": "CdBeTe2", "space_group": "I-42d", "property": "surface energy and band edges", "of": {"face": "(1 1 0)", "termination": "Te, with CdBe at 0.22 Å beneath it as cut"}, "method": {"name": "r²SCAN+rVV10 on a slab, with HSE06 for the band edges that are marked so", "program": "dft", "known_error": "In our tests on ten faces, ionisation energies were on average 0.4 eV off in HSE06 and 0.8 in r²SCAN, and up to 1.1 and 1.7 too low (MgO), and seven faces' affinities 0.3 and 0.4 eV off on average, and up to 0.9 and 1.2; the surface energy is untested."}, "notes": ["The cut breaks 3.9 Be–Te (2.46 Å) and 3.9 Cd–Te (2.81 Å) bonds per nm², for the two new faces together.", "The slab is bare and stoichiometric. A learned potential (PET-OMat) chose its cut and starting positions, from which r²SCAN+rVV10 relaxed it, with its middle held. A reconstruction may have been missed.", "The remaining notes are on the crystal's structure and ground state.", "The gap in r²SCAN+rVV10 is typically 20 to 30% too narrow, by our tests.", "With spin–orbit coupling a gap in r²SCAN+rVV10 is usually too narrow, so it needn't be nearer the real one than the gap without."], "values": {"surface_energy_J_per_m2": 0.45, "ionisation_energy_eV": 5.47, "electron_affinity_eV": 3.17, "ionisation_energy_hse06_eV": 5.69, "electron_affinity_hse06_eV": 2.96, "gap_at_face_eV": 2.3, "tensile_surface_stress_averaged_over_directions_N_per_m": 0.4, "outer_atoms_move_out_from_slab_middle_A": {"Te": 0.18}}, "structure": {"cell": {"a": 6.141, "c": 11.774}, "sites": [["Cd", "4a", 0, 0, 0], ["Be", "4b", 0, 0, 0.5], ["Te", "8d", 0.3002, 0.25, 0.125]], "relaxed_in": "r²SCAN+rVV10", "starting_structure": "a calculated one from the Alexandria database", "slab": {"atoms": 40, "thickness_A": 21.7, "surface_cell": {"a": 7.32, "b": 7.32, "gamma": 107.2}}}, "ground_state": {"method": "r²SCAN+rVV10", "program": "dft", "energy_above_hull_meV_per_atom": 18, "magnetic_order": "none"}, "notes_on_the_results": {"notes": ["The values leave out spin–orbit coupling, which takes the crystal's gap from 2.30 to 2.04 eV, and can move both band edges."]}, "run_times": {"this_property": ["The learned potential PET-OMat, first guess at the structure, which DFT may not use (8 atoms): 10 s on 4 vCPUs (AMD EPYC).", "The learned potential PET-OMat, screening and relaxations of candidate slabs, 3 runs (at most 128 atoms): from 27 s (1 face) to 5.2 min (13 faces) on 16 vCPUs (AMD EPYC), summing to 7.2 min.", "r²SCAN+rVV10 relaxation in a fixed cell, 6 runs (cell with vacuum): from 21 s (24 atoms, 9 k-points, 4 steps) to 1.9 min (48 atoms, 6 k-points, 16 steps) on 16 vCPUs (AMD EPYC), summing to 5.5 min.", "r²SCAN+rVV10 single point, 7 runs: from 10 s (8 atoms, 54 k-points) to 43 s (48 atoms, 2 k-points, cell with vacuum) on 4 vCPUs (AMD EPYC), summing to 3.4 min.", "r²SCAN+rVV10 single point, 5 runs (cell with vacuum): from 24 s (40 atoms, 9 k-points) to 50 s (64 atoms, 8 k-points) on 16 vCPUs (AMD EPYC), summing to 3.0 min.", "r²SCAN+rVV10 single point with band energies, 3 runs (cell with vacuum): from 54 s (40 atoms, 9 k-points, bands at 20 k-points) to 2.2 min (64 atoms, 8 k-points, bands at 14 k-points) on 16 vCPUs (AMD EPYC), summing to 5.2 min.", "r²SCAN+rVV10 single point with band energies, 2 runs (8 atoms, bands at 1 k-point): 10 s (32 k-points) and 11 s (75 k-points) on 4 vCPUs (AMD EPYC).", "HSE06 single point with band energies (8 atoms, 75 k-points, bands at 3 k-points): 24 s on 16 vCPUs (AMD EPYC).", "HSE06 single point, 3 runs (cell with vacuum): from 33 s (24 atoms, 4 k-points) to 61 s (48 atoms, 2 k-points) on 16 vCPUs (AMD EPYC), summing to 2.4 min.", "Together these used 6.6 vCPU-hours.", "These runs were for 3 cuts of its faces together."]}}